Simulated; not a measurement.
{"step": "Al(N(CH3)2)3* → Al(N(CH3)2)2* + N(CH3)2*", "face": "NiAl(100)", "about": "Part of a network of reactions for the thermal atomic layer deposition of NiAl on itself. The slab was cut from the crystal at rev-vdW-DF2's lattice (a = 2.881 Å), and is 8.6 Å thick, with its lowest 57% of atoms held and Al outermost. In rev-vdW-DF2 its surface energy is 26% above that of the lowest face that was tried, (110), at chemical potentials midway between those of the film's equilibria with its two neighbouring solids. In rev-vdW-DF2's tests of this slab with Cl, CO and an adatom, a finer k-mesh than the energies' moved an energy of adsorption by up to 0.02 eV (1.4%), a wider cell (where the site was the same) by 0.007 eV (0.4%), and more held layers by 0.03 eV (1.9%), where the percentages are of those energies' mean size.", "method": "Plane-wave PAW DFT in our DFT code. rev-vdW-DF2 made the structures and vibrations, from starts that learned potentials proposed, and r²SCAN+rVV10, optB88-vdW and RPBE are single points on those structures. optB88-vdW is close kin to rev-vdW-DF2, so their agreement shows little, and RPBE has no dispersion, so it binds large fragments too weakly. A star marks what is adsorbed. Each fragment is alone in its cell on a clean face, where a film that grows is crowded and rough. Energies are electronic, with no zero-point energy unless they say so. The slab is Al72Ni54, with its lowest 72 atoms held, in a cell of 1.49 nm² by 27.5 Å, with a dipole correction. Its k-mesh is 2×2 shifted for structures and 3×3 shifted for energies, which are extrapolated from a Gaussian smearing of 0.2 eV. Each energy had a search for lower electronic states. rev-vdW-DF2's also tested for a magnet, and the other methods have spin only where it found one. Wavenumbers are with the slab held still, so by the reduced mass the stretch of a bond to one of its atoms is too low, by up to about half where that atom is much the lighter. Reactants and products are each at their lowest found, and apart, from runs that aren't among those timed here. For a metal complex that any cycle doses, a whole silane, H2, O2, O3 and N2O, that is only among the forms in which it lands from the gas. Free molecules and solids were relaxed in rev-vdW-DF2 too, in cells and meshes of their own, and each method has one cutoff for them and the slab. Atoms count as bonded within 1.22 times the sum of their covalent radii plus 0.1 Å, and hollows of different stacking aren't told apart.", "search": "The learned potential PET-MAD began 18 scans and 40 guesses with the bonds half made, and refined the lowest, which it also tried at 24 other places. Another learned potential climbed from 32 copies of the lowest tops. DFT tried 2 of the lowest paths, and a lower one may exist. Moves between sites and conformers are taken to be faster than the step. One calculator jumped between all these structures, which is the likely cause of any warning on its trajectory's energy.", "known_errors": ["Against 15 barriers of small molecules on Ru, Rh, Ir and NiAl, derived from measurements (three are those of functionals that match molecular beams, one of them RPBE), the mean absolute error was 0.41 eV (46% of the mean size) in rev-vdW-DF2, 0.50 (55%) in r²SCAN+rVV10, 0.35 (39%) in optB88-vdW and 0.16 (18%) in RPBE. On average rev-vdW-DF2 put the 7 from the gas 0.56 eV (77%) too low, the 5 splittings on the surface 0.29 eV (31%) too low and the 3 recombinations 0.28 eV (22%) too high. In rev-vdW-DF2, 29 differences between them of over 0.2 eV (0.87 on average) were 58% off, and 86% had the right sign. So rev-vdW-DF2 missed our pass mark (0.2 eV and 25%, with differences under 50% off and 85% right in sign). RPBE met it. Trends between faces are barely tested. No measured case had a halogen, a precursor or a large ligand, or was on Mo or a silicide.", "In all 26 whole reactions that were checked against tabulated enthalpies (of metal halides, carbonyls and RuO₄), all four methods put the way from the gaseous precursor to the film too far uphill, by a mean 1.6 to 1.9 eV a molecule (47% to 57% of the mean size). Their spread doesn't show this error, and how it's shared among the steps is unknown.", "A random 162 steps were searched again on PET-MAD alone, about three times as hard and from another seed. In rev-vdW-DF2 its top was over 0.1 eV lower (about 14% of a typical barrier) in 24, and that much higher in 11. Only 10 of the lower ones were converged saddles that lead to the products, and those were at most 0.5 eV lower.", "As a test of the program alone, VASP made r²SCAN+rVV10 single points on the same structures for 1099 steps of smaller fragments without spin. Its barriers differed from our DFT code's by a mean 0.004 eV (0.6% of their mean size), and by at most 0.03."], "outcome": "The top is a saddle that was converged on DFT's forces, with a negative curvature along its mode. DFT relaxations from its two sides gave the structures before and after it. Those could stop at 0.05 eV/Å, so either may be a shelf and no true minimum.", "top_above_the_reactants_eV": {"rev-vdW-DF2": 0.66, "r²SCAN+rVV10": 0.74, "optB88-vdW": 0.66, "RPBE": 0.54, "range": "0.20 eV, 31% of their mean size (0.08 eV without RPBE)"}, "top_above_the_free_molecule_eV": {"rev-vdW-DF2": -2.74, "r²SCAN+rVV10": -2.89, "optB88-vdW": -2.86, "RPBE": -1.18, "range": "1.71 eV, 71% of their mean size (0.15 eV without RPBE)", "signs": "agree"}, "reaction_energy_eV": {"rev-vdW-DF2": -0.37, "r²SCAN+rVV10": -0.41, "optB88-vdW": -0.26, "RPBE": -0.29, "range": "0.15 eV, 45% of their mean size (0.15 eV without RPBE)", "signs": "agree"}, "rates": {"about": "By transition-state theory, at kT/h over the highest in free energy of the top and the two sides, with no tunnelling, diffusion or count of equivalent paths. Where two fragments meet, a constant is per site, and is to be multiplied by both coverages. The adsorbate's atoms vibrate harmonically on a rigid slab, with imaginary modes and those under 50 cm⁻¹ raised to that, which understates the entropy of what is loosely bound.", "°C": [200, 300, 400], "forward": {"rev-vdW-DF2_zero_point_change_to_the_top_eV": -0.04, "rev-vdW-DF2_prefactor_over_the_top_at_300_°C_per_s": "1.5e+13", "log10_rate_constant_per_s": {"rev-vdW-DF2": [6.6, 7.8, 8.6], "r²SCAN+rVV10": [5.7, 7.1, 8.0], "optB88-vdW": [6.6, 7.8, 8.7], "RPBE": [7.8, 8.8, 9.5], "range": [2.1, 1.7, 1.5], "range_without_RPBE": [0.9, 0.7, 0.7]}}, "backward": {"rev-vdW-DF2_zero_point_change_to_the_top_eV": -0.06, "rev-vdW-DF2_prefactor_over_the_top_at_300_°C_per_s": "1.1e+14", "log10_rate_constant_per_s": {"rev-vdW-DF2": [3.6, 5.5, 6.8], "r²SCAN+rVV10": [2.3, 4.4, 5.9], "optB88-vdW": [4.8, 6.5, 7.6], "RPBE": [5.7, 7.2, 8.3], "range": [3.4, 2.8, 2.4], "range_without_RPBE": [2.5, 2.1, 1.7]}}, "from_the_gas": {"about": "Of an ideal gas that is trapped at every collision, and then either leaves or takes this step, on 15 sites a nm².", "collisions_per_site_and_s_at_10_Pa": [6400.0, 5800.0, 5400.0], "log10_chance_per_collision": {"rev-vdW-DF2": [0.0, 0.0, 0.0], "r²SCAN+rVV10": [0.0, 0.0, 0.0], "optB88-vdW": [0.0, 0.0, 0.0], "RPBE": [0.0, 0.0, 0.0], "range": [0.0, 0.0, 0.0], "range_without_RPBE": [0.0, 0.0, 0.0]}}}, "in_rev-vdW-DF2": {"apart": {"Al(N(CH3)2)3*": "Al to 3 Al; N to 1 Al (×2)", "Al(N(CH3)2)2*": "Al to 4 Al and 1 Ni; N to 1 Al (×2)", "N(CH3)2*": "N to 2 Al"}, "along_the_path": {"before": {"eV_against_the_top_on_the_structures_mesh": -0.66, "parting_Al1–N24_Å": 2.02, "bonded": "Al to 3 Al; N to 1 Al (×2)"}, "top": {"eV_against_the_top_on_the_structures_mesh": 0.0, "parting_Al1–N24_Å": 3.28, "bonded": "Al to 2 Al; N to 1 Al (×2)"}, "after": {"eV_against_the_top_on_the_structures_mesh": -0.26, "parting_Al1–N24_Å": 4.53, "bonded": "Al to 4 Al; N to 1 Al (×2)"}}, "at_the_top": {"bonds_to_the_slab_Å": {"Al1–Al(s)": [2.48, 3.04], "N6–Al(s)": [2.05], "N24–Al(s)": [1.88]}, "own_bonds_Å": {"Al1–N6": 1.97, "C2–N6": 1.49, "N6–C7": 1.49, "Al1–N15": 1.8, "C11–N15": 1.46, "N15–C16": 1.45, "C20–N24": 1.46, "N24–C25": 1.46}, "bader_charge_e": -1.51, "bader_charges_e": {"Al1": 1.06, "C2": 0.27, "N6": -1.5, "C7": 0.28, "C11": 0.34, "N15": -1.41, "C16": 0.37, "C20": 0.33, "N24": -1.37, "C25": 0.32}, "work_function_eV": {"clean": 4.24, "with_it": 3.64}, "largest_move_of_a_slab_atom_Å": 0.23, "wavenumbers_cm-1": "73i 53 61 69 82 90 104 118 124 167 178 180 195 200 220 221 233 249 255 262 267 288 295 313 350 383 463 501 502 638 876 930 968 1001 1037 1051 1067 1072 1076 1082 1107 1122 1123 1135 1152 1191 1210 1256 1376 1378 1392 1402 1404 1405 1410 1415 1417 1421 1423 1426 1429 1434 1444 1448 1450 1467 2782 2796 2854 2859 2873 2881 2885 2886 2894 2895 2946 2949 2952 2957 2957 2974 2991 3010", "structure_Å": "Al1 0.00 0.00 2.31; C2 -0.57 2.76 2.83; H3 -0.46 2.62 3.92; H4 0.44 2.92 2.41; H5 -1.17 3.66 2.65; N6 -1.19 1.57 2.19; C7 -2.50 1.35 2.85; H8 -3.19 2.19 2.65; H9 -2.98 0.43 2.48; H10 -2.38 1.26 3.94; C11 0.97 -1.92 4.09; H12 1.24 -2.31 3.09; H13 0.35 -2.69 4.59; H14 1.90 -1.79 4.67; N15 0.25 -0.66 3.96; C16 -0.12 -0.12 5.26; H17 -0.79 -0.82 5.81; H18 -0.65 0.84 5.16; H19 0.77 0.04 5.89; C20 3.02 2.92 2.87; H21 4.10 3.15 3.00; H22 2.56 3.79 2.39; H23 2.59 2.82 3.89; N24 2.80 1.70 2.10; C25 3.41 0.59 2.80; H26 4.52 0.68 2.86; H27 3.17 -0.37 2.31; H28 3.04 0.52 3.84; Al(s) -1.25 1.73 0.15; Al(s) 0.81 -0.38 -0.01; Al(s) 2.77 1.74 0.22"}}, "notes": ["Whatever has over nine atoms other than H is in a wider cell than the rest. Each energy is taken against its own cell's clean slab."], "run_times": ["a search for a fragment's poses with the learned potential PET-MAD (154 atoms): 2,125 s on 16 vCPUs (AMD EPYC).", "a search for a step's saddles with the learned potential PET-MAD (154 atoms): 710 s on 16 vCPUs (AMD EPYC).", "rev-vdW-DF2 search for a saddle and its ends in our DFT code, with the learned potential PET-MAD choosing the steps (154 atoms): 1,242 s on 16 vCPUs (AMD EPYC).", "rev-vdW-DF2 relaxation of a slab in our DFT code (126 atoms): 69 s on 16 vCPUs (Intel Xeon).", "rev-vdW-DF2 single point on a slab in our DFT code, with a search for lower electronic states, 3 runs (126 to 154 atoms): 41 to 1,417 s each on 16 vCPUs (AMD EPYC, Intel Xeon).", "r²SCAN+rVV10 single point on a slab in our DFT code, with a search for lower electronic states, 2 runs (126 to 154 atoms): 311 to 327 s each on 16 vCPUs (AMD EPYC, Intel Xeon).", "optB88-vdW single point on a slab in our DFT code, with a search for lower electronic states, 2 runs (126 to 154 atoms): 99 to 259 s each on 16 vCPUs (AMD EPYC, Intel Xeon).", "RPBE single point on a slab in our DFT code, with a search for lower electronic states, 2 runs (126 to 154 atoms): 74 to 196 s each on 16 vCPUs (AMD EPYC, Intel Xeon).", "searches for saddles and their ends with a learned potential, and not DFT (154 atoms): 12 s on one shared H100.", "rev-vdW-DF2 force constants of an adsorbate by finite differences in our DFT code, 5 runs (154 atoms): 835 to 3,074 s each on 16 vCPUs (AMD EPYC, Intel Xeon)."]}